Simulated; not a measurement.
{"formula": "Ba7H12I2", "space_group": "P-6", "property": "refractive index and optical absorption", "method": {"name": "r²SCAN by independent particles, moved to HSE06's gap, without excitons, local fields, phonons or spin–orbit coupling", "program": "dft", "known_error": "In our tests on 54 crystals with direct gaps over 1.2 eV, it missed the refractive index measured below the gap by 3% on average, while Abbe numbers were about a quarter too high, and absorption near the edge was often only half the measured."}, "notes": ["If p, d or f levels of I form a band edge, spin–orbit coupling mixes them, which can brighten a weak or forbidden transition, though not one that parity forbids, and can shrink the spread between polarisations.", "The onsets rest on HSE06's gap, which is too narrow in such halides, and leave out excitons, which lower a real edge and so take back part of that error. In our tests on five, that gap lay from 1.5 eV under the measured edge of absorption to 0.3 above it.", "The remaining notes are on the crystal's structure and ground state.", "The gap in r²SCAN is typically 20 to 30% too narrow, by our tests."], "caution": "Some of these results are doubtful; see the notes after them.", "structure": {"cell": {"a": 10.816, "c": 4.413}, "sites": [["Ba", "1a", 0, 0, 0], ["Ba", "3j", 0.4015, 0.0897, 0], ["Ba", "3k", 0.0998, 0.7149, 0.5], ["H", "3j", 0.1278, 0.2731, 0], ["H", "3j", 0.4237, 0.3582, 0], ["H", "3k", 0.0538, 0.441, 0.5], ["H", "3k", 0.2096, 0.0958, 0.5], ["I", "1c", "1/3", "2/3", 0], ["I", "1f", "2/3", "1/3", 0.5]], "relaxed_in": "r²SCAN", "starting_structure": "a calculated one from the Alexandria database"}, "values": {"refractive_index_at_long_wavelengths": 1.99, "electronic_permittivity": 3.96, "refractive_index_at_589_nm": 2.06, "refractive_index_at_589_nm_by_polarisation": {"across c": 2.07, "along c": 2.05}, "birefringence_at_long_wavelengths": 0.014, "birefringence_at_589_nm": 0.021, "abbe_number": 19, "onset_of_direct_absorption_at_1_per_μm_eV": 4.27, "onset_above_band_gap_eV": 0.18, "onset_of_direct_absorption_at_10_per_μm_eV": 4.63, "direct_absorption_at_589_nm_per_μm": 0, "efficiency_of_an_ideal_solar_cell_0.5_μm_thick_by_direct_absorption_percent": 0.0}, "ground_state": {"method": "r²SCAN", "program": "dft", "energy_above_hull_meV_per_atom": 5, "magnetic_order": "none"}, "notes_on_the_results": {"notes": ["Every transition is moved up by 0.55 eV, which makes the least direct gap 4.19 eV, as in HSE06. The band gap in HSE06 is 4.09 eV, and without phonons nothing is absorbed between the two.", "The transition across r²SCAN's least direct gap, at M, is forbidden or nearly so: its Kane energy 2|p|²/m is under 0.01 eV. The first transition at that point whose mean Kane energy is 1 eV or more lies 0.65 eV higher.", "Some polarisation reaches 1 per μm at 4.22 eV, and at 4.63 eV all of them do, a spread of 0.41 eV. By axis, it is first reached at 4.22 eV across c and 4.63 eV along c.", "Up to 11 eV, the mean ε₂, smoothed by 0.1 eV, has peaks of 6.6 at 5.5 eV and 5.4 at 7.3 eV.", "Spin–orbit coupling, which is left out, narrows the least direct gap by 0.09 eV, and may move the onsets by as much."]}, "run_times": {"this_property": ["HSE06 single point with band energies (21 atoms, 20 k-points, bands at 4 k-points): 59 s on 16 vCPUs (Intel Xeon).", "r²SCAN single point with independent-particle optics (21 atoms, 63 k-points, 178 bands, k·p interpolation between the k-points): 1.8 min on 4 vCPUs (Intel Xeon).", "r²SCAN single point with independent-particle optics (21 atoms, 63 k-points, 1 k-point for the optics, 79 empty bands): 48 s on 4 vCPUs (Intel Xeon).", "Together these used 26 vCPU-minutes."]}}